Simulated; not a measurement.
{"formula": "Sc3Pt2AuIn3", "space_group": "P-62m", "property": "relaxed structure and formation energy", "method": {"name": "r²SCAN", "program": "dft", "known_error": "On alloys and other crystals with few anions or none in our tests, it missed measured formation enthalpies by 0.05 eV per atom and volumes by 1.5% on average. Its competing phases and elements may have used any of our builds. Put on one zero, their energies agreed within 0.13 meV per atom in nine of ten, but about one magnetic run in fifty ended in another state."}, "notes": ["A learned potential took the relaxation's first steps, and DFT finished it. No distortion of lower symmetry was looked for, except any that an order of spins or orbitals brings, so the crystal may be unstable against one.", "The values with spin–orbit coupling rest on a further run, with no atom moved. All the others leave it out.", "The hull is built from a list of measured and predicted phases of these elements, in the same method. Most of those were relaxed by a learned potential and then loosely by DFT, which in a few left the potential's cell as it was.", "In our tests the cohesive energies of 22 transition metals missed by 0.4 eV per atom on average, and a compound carries its elements' errors in proportion.", "The states at the Fermi level are averaged over about 0.1 eV.", "The formation energy is relative to hcp Sc (ferromagnetic in r²SCAN, unlike the real metal; the moments lower that metal by about 40 meV per Sc atom), fcc Pt, fcc Au and tetragonal In.", "Our list of phases has no other structure of this formula, so none was compared."], "values": {"formation_energy_eV_per_atom": -0.936, "energy_above_hull_meV_per_atom": 2, "cohesive_energy_eV_per_atom": 4.72, "band_gap_eV": 0.0, "states_at_fermi_level_per_eV_per_atom": 0.39, "unenhanced_sommerfeld_coefficient_mJ_per_K2_per_mol_of_atoms": 0.91, "density_g_per_cm3": 10.04, "volume_Å3_per_atom": 19.59, "magnetic_order": "none", "formation_energy_with_spin_orbit_eV_per_atom": -0.94, "band_gap_with_spin_orbit_eV": 0.0, "states_at_fermi_level_with_spin_orbit_per_eV_per_atom": 0.33, "dimensions_of_bonding": 3, "is_polar": false, "nearest_neighbours_Å": {"Au–In": 2.77, "Pt–In": 2.78, "Sc–Pt": 2.92}, "neighbours": {"Sc": "4 Pt at 2.92 Å, 6 In (2 at 3.01 and 4 at 3.22 Å), 1 Au at 3.05 Å and 2 Sc at 3.45 Å", "Pt": "3 In at 2.78 Å, 6 Sc at 2.92 Å and 2 Pt at 3.45 Å", "Au": "6 In at 2.77 Å and 3 Sc at 3.05 Å", "In": "2 Au at 2.77 Å, 2 Pt at 2.78 Å, 6 Sc (2 at 3.01 and 4 at 3.22 Å) and 2 In at 3.45 Å"}, "shortest_distances_of_other_pairs_Å": {"Au–Au": 3.45}, "lowest_mixture_of_other_formulas": [{"formula": "ScPtIn", "space_group": "P-62m", "share_of_atoms": 0.5, "formation_energy_eV_per_atom": -1.027, "structure_is_from": "the Materials Project"}, {"formula": "Sc3PtAu2In3", "space_group": "P-62m", "share_of_atoms": 0.5, "formation_energy_eV_per_atom": -0.85, "structure_is_from": "our own calculations"}], "energy_above_that_mixture_meV_per_atom": 2}, "structure": {"cell": {"a": 7.681, "c": 3.451}, "sites": [["Sc", "3f", 0.3973, 0, 0], ["Pt", "2d", "1/3", "2/3", 0.5], ["Au", "1a", 0, 0, 0], ["In", "3g", 0.7183, 0, 0.5]], "relaxed_in": "r²SCAN", "before_relaxation": {"source": "a calculated one from the Open Quantum Materials Database", "space_group": "P-62m", "cell": {"a": 7.696, "c": 3.515}, "sites": [["Sc", "3f", 0.398, 0, 0], ["Pt", "2d", "1/3", "2/3", 0.5], ["Au", "1a", 0, 0, 0], ["In", "3g", 0.7193, 0, 0.5]]}}, "notes_on_the_results": {"notes": ["No lower state came from starting with parallel spins."]}, "run_times": {"relaxation_and_ground_state": ["The learned potential PET-MAD, first guess at the structure, which DFT may not use (9 atoms): 13 s on 4 vCPUs (Intel Xeon).", "r²SCAN single point, 5 runs (9 atoms): from 11 s (250 k-points, light settings) to 26 s (686 k-points) on 4 vCPUs (AMD EPYC), summing to 88 s.", "r²SCAN relaxation (9 atoms, 275 k-points, 4 steps): 19 s on 4 vCPUs (AMD EPYC).", "r²SCAN relaxation (9 atoms, 686 k-points, 5 steps): 16 s on 16 vCPUs (AMD EPYC).", "r²SCAN single point with band energies (9 atoms, 300 k-points, bands at 140 k-points): 12 s on 16 vCPUs (AMD EPYC).", "r²SCAN single point with density of states (9 atoms, 144 k-points, 1,152-point k-mesh for the density of states): 23 s on 4 vCPUs (AMD EPYC).", "r²SCAN+SOC single point with density of states (9 atoms, 144 k-points, 1,152-point k-mesh for the density of states): 28 s on 16 vCPUs (AMD EPYC).", "Together these used 24 vCPU-minutes."]}}